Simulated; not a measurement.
{"formula": "C4H12N4O6", "space_group": "C2/c", "property": "band gap under pressure", "method": {"name": "r²SCAN+rVV10, from cells of slightly less and more volume with the shape and atoms relaxed, at 0 K", "program": "dft", "known_error": "In our tests of r²SCAN on nine mostly stiff crystals without moments, the gap's dE/d ln V was on average 1.0 eV from the measured one and its dE/dP 7 meV per GPa, though a soft crystal's error per GPa can be many times that."}, "notes": ["Its molecules, chains or layers are only weakly bound to one another, so the modulus, and any slope per GPa, is rough.", "The remaining notes are on the crystal's structure and ground state.", "In a crystal of molecules, the gap in r²SCAN+rVV10 was typically 35 to 45% narrower than by G₀W₀ in our tests."], "caution": "Some of these results are doubtful; see the notes after them.", "values": {"gap_slope_with_pressure_meV_per_GPa": -22.4, "gap_slope_with_log_volume_eV": 0.35, "least_direct_gap_slope_with_log_volume_eV": 0.35, "hydrostatic_bulk_modulus_GPa": 15.6}, "structure": {"cell": {"a": 14.353, "b": 5.811, "c": 11.765, "beta": 118.67}, "sites": [["C", "8f", 0.1677, 0.1847, 0.3733], ["C", "8f", 0.2413, 0.1636, 0.6103], ["H", "8f", 0.0837, 0.1055, 0.4683], ["H", "8f", 0.0962, 0.2312, 0.2851], ["H", "8f", 0.1222, 0.3841, 0.4833], ["H", "8f", 0.1841, 0.0025, 0.3692], ["H", "8f", 0.2207, 0.1966, 0.6866], ["H", "8f", 0.2399, 0.5181, 0.3895], ["O", "8f", 0.028, 0.0888, 0.6268], ["O", "8f", 0.0462, 0.46, 0.643], ["O", "8f", 0.1115, 0.3084, 0.9575], ["N", "8f", 0.0119, 0.7131, 0.3951], ["N", "8f", 0.1461, 0.2146, 0.4842]], "relaxed_in": "r²SCAN+rVV10", "starting_structure": "a measured one from the Crystallography Open Database"}, "ground_state": {"method": "r²SCAN+rVV10", "program": "dft", "energy_above_hull_meV_per_atom": 434, "band_gap_eV": 3.93, "magnetic_order": "none"}, "notes_on_the_results": {"notes": ["With 2% less and more volume (steps of 0.02 in ln V), and the shape and atoms relaxed, the pressure changes by +0.34 and −0.29 GPa, which is a bulk modulus of 15.6 GPa. Each 1% of volume changes a by 0.25%, b by 0.02% and c by 0.87%, and the angles too.", "The r²SCAN+rVV10 gap changes by −7 meV when squeezed and by +7 meV when stretched, so dE/d ln V is 0.35 eV and dE/dP is −22.4 meV per GPa.", "The least direct gap changes by −7 meV when squeezed and by +7 meV when stretched, so its dE/d ln V is 0.35 eV and its dE/dP is −22.2 meV per GPa.", "A slope of under 1 eV in the volume is within the method's error, so even its sign is unsure.", "The remaining notes are on the crystal's structure and ground state.", "Its volume ends 7% smaller than in the measured structure from which it began. The calculation leaves out thermal and zero-point expansion."]}, "run_times": {"this_property": ["r²SCAN+rVV10 relaxation in a fixed cell, 7 runs (52 atoms, 108 k-points): from 18 s (3 steps) to 62 s (6 steps) on 16 vCPUs (Intel Xeon), summing to 5.0 min.", "r²SCAN+rVV10 single point with band energies, 3 runs (52 atoms, 24 k-points, bands at 29 k-points): 10 to 16 s each on 16 vCPUs (Intel Xeon), summing to 37 s.", "Together these used 90 vCPU-minutes."]}}